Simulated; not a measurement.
{"formula": "SrMg5Si3", "space_group": "Cmcm", "property": "electric field gradients and quadrupole couplings", "method": {"name": "r²SCAN", "program": "dft", "known_error": "In our tests on 74 crystals, 83 quadrupole couplings of various elements lay typically 10% from the measured ones, and within 25% four times in five, though small ones can be far off."}, "notes": ["The gradients are for atoms at rest. Vzz is the tensor's principal value of largest size. A coupling is the size of eQVzz/h, for the isotope's tabulated quadrupole moment Q (Stone, IAEA, INDC(NDS)-0833, 2021). A site's number counts its element's sites in the structure's order."], "caution": "Some of these results are doubtful; see the notes after them.", "structure": {"cell": {"a": 4.392, "b": 14.542, "c": 12.756}, "sites": [["Sr", "4c", 0, 0.1438, 0.25], ["Mg", "4a", 0, 0, 0], ["Mg", "8f", 0, 0.1943, 0.5648], ["Mg", "8f", 0, 0.4494, 0.1394], ["Si", "4c", 0, 0.9066, 0.25], ["Si", "8f", 0, 0.3765, 0.5541]], "relaxed_in": "r²SCAN", "starting_structure": "a calculated one from the Alexandria database"}, "values": {"sites": {"Sr": {"Vzz_1e21_V_per_m2": 4.27, "asymmetry": 0.31, "isotope": "87Sr", "quadrupole_coupling_size_MHz": 31.5, "highest_NQR_line_MHz": 5.21}, "Mg1": {"Vzz_1e21_V_per_m2": 1.81, "asymmetry": 0.12, "Vzz_axis": "at 49° to its shortest bond (to Mg)", "isotope": "25Mg", "quadrupole_coupling_size_MHz": 8.73, "highest_NQR_line_MHz": 2.61}, "Mg2": {"Vzz_1e21_V_per_m2": -1.34, "asymmetry": 0.14, "Vzz_axis": "towards a neighbouring Si", "isotope": "25Mg", "quadrupole_coupling_size_MHz": 6.46, "highest_NQR_line_MHz": 1.93}, "Mg3": {"Vzz_1e21_V_per_m2": 0.91, "asymmetry": 0.35, "Vzz_axis": "along b", "isotope": "25Mg", "quadrupole_coupling_size_MHz": 4.4, "highest_NQR_line_MHz": 1.29}, "Si1": {"Vzz_1e21_V_per_m2": -1.71, "asymmetry": 0.28}, "Si2": {"Vzz_1e21_V_per_m2": 0.72, "asymmetry": 0.8}}}, "ground_state": {"method": "r²SCAN", "program": "dft", "energy_above_hull_meV_per_atom": 65, "magnetic_order": "none"}, "notes_on_the_results": {"notes": ["At Sr, Si1 and Si2, a coarser mesh of k-points may change the gradient by up to a quarter, or by 0.04 × 10²¹ V/m² where it is small.", "Where the asymmetry is near 1, Vzz's sign and axis say little.", "The remaining notes are on the crystal's structure and ground state.", "The ground state's bands, in r²SCAN, touch or overlap only slightly, and that functional can close a real gap."]}, "run_times": {"this_property": ["r²SCAN single point with electric field gradients, 2 runs (18 atoms): 11 s (240 k-points) and 16 s (450 k-points) on 16 vCPUs."]}}